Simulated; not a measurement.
{"formula": "CdZn3Se4", "space_group": "P-43m", "property": "refractive index and optical absorption", "method": {"name": "r²SCAN by independent particles, moved to HSE06's gap, without excitons, local fields, phonons or spin–orbit coupling", "program": "dft", "known_error": "In our tests on 54 crystals with direct gaps over 1.2 eV, it missed the refractive index measured below the gap by 3% on average, while Abbe numbers were about a quarter too high, and absorption near the edge was often only half the measured."}, "notes": ["The onsets share the error of HSE06's gap. In our tests on 150 semiconductors to which it gave 1 to 4 eV, HSE06 missed the measured gap by 0.3 eV on average, and was up to about 1 eV too narrow in ionic ones.", "The remaining notes are on the crystal's structure and ground state.", "The gap in r²SCAN is typically 20 to 30% too narrow, by our tests."], "caution": "Some of these results are doubtful; see the notes after them.", "values": {"refractive_index_at_long_wavelengths": 2.47, "electronic_permittivity": 6.11, "refractive_index_at_589_nm": 2.76, "abbe_number": null, "onset_of_direct_absorption_at_1_per_μm_eV": 2.13, "onset_above_band_gap_eV": 0.02, "onset_of_direct_absorption_at_10_per_μm_eV": 3.43, "direct_absorption_at_589_nm_per_μm": 0.52, "efficiency_of_an_ideal_solar_cell_0.5_μm_thick_by_direct_absorption_percent": 19.5}, "structure": {"cell": {"a": 5.783}, "sites": [["Cd", "1a", 0, 0, 0], ["Zn", "3c", 0, 0.5, 0.5], ["Se", "4e", 0.2615, 0.2615, 0.2615]], "relaxed_in": "r²SCAN", "starting_structure": "a calculated one from the Materials Project"}, "ground_state": {"method": "r²SCAN", "program": "dft", "energy_above_hull_meV_per_atom": 14, "magnetic_order": "none"}, "notes_on_the_results": {"notes": ["Every transition is moved up by 0.53 eV, which makes the least direct gap 2.10 eV, as in HSE06. That is also its band gap.", "The transition across r²SCAN's least direct gap, at Γ, is allowed: its Kane energy 2|p|²/m is 12 eV, as a mean over polarisations. That is summed over the 3 transitions within about 0.03 eV of the lowest.", "Up to 9 eV, the mean ε₂, smoothed, has peaks of 15 at 6.3 eV and 8.3 at 8.0 eV.", "Light of 589 nm lies above the direct gap, so the index there is the real part of a complex one, which we haven't tested and which can change fast with the wavelength. The index rises by 0.1136 from 656 to 486 nm, for an Abbe number of 15.6, which doesn't count, since the crystal absorbs at or near those wavelengths.", "Sunlight (AM1.5G) offers 12.5 mA/cm² above the band gap of 2.10 eV, of which a film 500 nm thick on a mirror, with no reflection at its front, absorbs 11.8. With only the radiative loss of a perfect absorber with that gap, a film's efficiency would be 19.5%.", "Spin–orbit coupling, which is left out, narrows the least direct gap by 0.14 eV, and may move the onsets by as much.", "The remaining notes are on the crystal's structure and ground state.", "Learned potentials relaxed some other structures of this formula and put them higher, and DFT didn't calculate them, so one may still be lower."]}, "run_times": {"this_property": ["HSE06 single point (8 atoms, 54 k-points): 16 s on 16 vCPUs (AMD EPYC).", "r²SCAN single point with independent-particle optics, 2 runs (8 atoms, 5×5×5 k-mesh): 13 s (1 k-point for the optics, 15 empty bands) and 2.2 min (37 empty bands) on 4 vCPUs (AMD EPYC).", "Together these used 14 vCPU-minutes."]}}